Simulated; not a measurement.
{"property": "core-level binding energies and their shifts (XPS)", "surface": "bare GaAs(110)", "species": "H2S (hydrogen sulfide), adsorbed whole. Its S is bonded to 1 Ga of the surface.", "structure_from": "r²SCAN+rVV10 in our DFT code relaxed it, after a search with a learned potential. It's the lowest structure found in which the adsorbate stays whole, and its reactions, which may lead lower, weren't searched for. In that functional it lies at -0.86 eV from the clean slab and the free adsorbate.", "series": ["Core levels after adsorption of the hydrides of Si, P, S and Cl on bare GaAs(110), changing the element", "Core levels after adsorption of H2S on the bare (110) faces of zinc-blende semiconductors, changing the compound"], "slab": "The slab was cut from the bulk crystal, with 5 atomic layers and a bare, relaxed back. The lowest 2 are held. Here its cell has 30 Ga, 30 As, S and 2 H in all, on 1.35 nm², which makes 0.74 of the added species per nm².", "definition": "A binding energy is the energy that takes one electron out of that atom's core shell, with the other electrons relaxed and the nuclei held, as in the main line of an X-ray photoelectron spectrum (XPS). It counts from the clean face's vacuum level, with the substrate's own lines held where they are on the clean face, as spectra are aligned in practice. A measured spectrum counts from the sample's Fermi level, and so lies several eV lower, so it's the distances between the lines here, the substrate's included, that compare with one. A shift is this line less the other, so that a positive one is a higher binding energy. Its initial-state part is the change in the depth of the shell's Kohn–Sham level without a hole, and its final-state part is the rest, which is negative where the hole is better screened. Satellites, multiplets and vibrations are left out.", "method": "Plane-wave PAW DFT in VASP 6.6.1, in r²SCAN, HSE06 and PBEsol, all on that one structure, with a cutoff of 450 eV, real-space projectors, Gaussian smearing of 0.05 eV, a shifted 2×2 mesh, and the Coulomb kernel cut off across the vacuum. The PAW files are Ga_d, As_GW, S_GW and H. Each energy is the difference of two self-consistent total energies, with and without the hole (ΔSCF). The hole is spherical and has no spin, and the rest of the core is frozen. The runs have no spin. The electron leaves the slab. Our own classical correction turns the thin slab, with a hole in every cell, into a thick solid with one hole. It treats the hole as a charge in a layered dielectric (after Komsa and Pasquarello, Phys. Rev. Lett. 110, 095505, 2013), whose permittivity is the slab's own answer to a field in r²SCAN. With a hole the bands' fillings are held, with few or no empty bands, so VASP's warnings of too few bands and of their order are expected. The energy is minimised until a step gains under 3 meV, or for at most 16 steps (twice, if those still gain over 30), in PBEsol from the ground state's orbitals, and then in each other functional from the last one's. That aims at the state which grows out of the ground state, though where the hole pulls an empty level down, electrons can drift into it. HSE06 took one point of that mesh, plus r²SCAN's change from there to the whole mesh. Charges are Bader's, from critic2, and count the hole's own. They're only a rough guide to a shift, since a hole makes its atom's basin swell, and the border between two atoms of one element moves easily. So a species' gain of Bader electrons overstates what the hole draws from the slab, most of all where its atom is bonded to the surface. A bond here is a distance within about 0.4 Å of the sum of two covalent radii.", "scale": "The calculation gives only differences, so each functional is made to match one measured line of each element, which no shift depends on: S 2p3/2 at 170.2 eV in H2S gas (as given by Jolly, 1980); Ga 2p3/2 at 1116.4 eV from the Fermi level in gallium (as given by the X-Ray Data Booklet), with HSE06 made to match r²SCAN on GaMe3 gas instead; As 3d5/2 at 41.7 eV from the Fermi level in arsenic (as given by the X-Ray Data Booklet), with HSE06 made to match r²SCAN on AsH3 gas instead. ", "known_errors": "Our lab check was on bare and ended faces of Si, Ge, diamond and SiC, small organic molecules on Si and Ge, and bare III–V faces. r²SCAN missed 31 measured shifts between two lines of one element in one sample by 0.12 eV on average, or 25% of their mean size (HSE06 by 0.12 eV and PBEsol by 0.14 eV), and by 0.6 at most, and had the right sign in 24 of the 25 of 0.2 eV or more. It missed 6 distances between lines of unlike elements by 0.17 eV on average, or 0.06% (HSE06 by 0.16 eV and PBEsol by 0.24 eV), and by 0.3 at most. In a change of those from one species or surface to another it missed by 0.23 eV, or 25% of the changes' mean size. That met our own marks. It had no case like this one, with such a species on this sort of substrate, so these values' errors may be larger. The scale of Ga and As is set in a metallic crystal, and carries over to other materials less well. On such scales r²SCAN's binding energies of gases were off from measurements by -0.1 to +0.1 eV for Sn, -1.2 to -0.3 eV for Ti, -1.1 to -0.3 eV for Cr, +0.3 to +0.4 eV for Fe and +0.2 to +0.9 eV for Co (at most 0.3%), and no other element was tested. A distance between such a line and another element's has that error too, and shifts between like compounds should be surer. On the molecules by which we chose the PAW files, r²SCAN's shifts differed on average from those of all-electron PySCF, whose whole core relaxes, by 0.29 eV for S (6%; 6 molecules; 0.05 eV in the final-state part alone), 0.04 eV for Ga (2%; 4 molecules; 0.29 eV in the final-state part alone) and 0.07 eV for As (3%; 3 molecules; 0.03 eV in the final-state part alone). In tests on a few insulators and semiconductors, a line moved by 0.03 eV on average and 0.16 at most with the holes twice as far apart, at the same coverage (21 holes, in PBEsol); by 0.03 eV on average and 0.10 at most with a thicker slab (9 holes, in PBEsol); by 0.01 eV on average and 0.08 at most with a finer k-mesh (15 holes, in PBEsol); by 0.03 eV on average and 0.13 at most with a cutoff of 600 eV and exact projectors (9 holes, in r²SCAN). Between our thin slabs of one compound, the distance of the substrate's own lines from each other varies by up to about 0.4 eV (0.7 in SrTiO₃). No shift of a surface species from a free molecule was checked against measurements, and such a one also has the error of the face's vacuum level. The lines are for this coverage, and include the field of the species in the other cells. In three PBEsol tests outside metals, a quarter of the coverage moved a line by 0.14 to 0.37 eV, or 14 to 27% of the species' change to the vacuum level. A line also depends on its structure: bonds 0.02 Å shorter moved one molecule's Hf 4f by 0.22 eV.", "substrate": {"about": "Its own lines are of a hole on one atom near the clean slab's middle, which is only 4 Å under its outermost atoms, moved by their initial-state shifts to the mean of that element's atoms there.", "binding_energy_eV": {"Ga 2p3/2": {"r²SCAN": 1121.82, "HSE06": 1121.84, "PBEsol": 1121.66}, "As 3d5/2": {"r²SCAN": 45.7, "HSE06": 45.74, "PBEsol": 45.76}}, "electronic_permittivity_in_the_slab's_middle_in_r²SCAN": 12.3, "change_of_the_vacuum_level_from_the_clean_face's_in_r²SCAN_eV": -0.18}, "lines": [{"line": "S 2p3/2", "atom": "S1", "which_is": "S in H2S, bonded to 2 H, and to Ga of the surface", "atoms_like_it_with_itself": 1, "bond_lengths_ang": {"H": [1.37, 1.37], "surface Ga": [2.51]}, "height_over_the_clean_face's_outermost_heavy_atom_ang": 1.6, "binding_energy_eV": {"r²SCAN": 168.53, "HSE06": 168.58, "PBEsol": 168.42}, "shifts": [{"from": "free H2S's S bonded to 2 H", "eV": {"r²SCAN": -1.68, "HSE06": -1.62, "PBEsol": -1.79}, "initial-state_part_in_r²SCAN_eV": 1.48, "final-state_part_in_r²SCAN_eV": -3.16}], "in_r²SCAN": {"bader_charge_without_and_with_the_hole_e": [-0.13, -0.17], "species'_gain_of_bader_electrons_with_the_hole": 0.5, "correction_for_the_hole's_images_already_included_eV": 2.21}}, {"line": "Ga 2p3/2", "atom": "Ga2", "which_is": "surface Ga bonded to 3 As, and to S of the species", "atoms_like_it_with_itself": 1, "bond_lengths_ang": {"As": [2.44, 2.45, 2.45], "species S": [2.51]}, "height_over_the_clean_face's_outermost_heavy_atom_ang": -0.4, "binding_energy_eV": {"r²SCAN": 1121.93, "HSE06": 1121.97, "PBEsol": 1121.77}, "shifts": [{"from": "the substrate's own line", "eV": {"r²SCAN": 0.11, "HSE06": 0.13, "PBEsol": 0.12}, "initial-state_part_in_r²SCAN_eV": -0.12, "final-state_part_in_r²SCAN_eV": 0.23}], "in_r²SCAN": {"bader_charge_without_and_with_the_hole_e": [0.74, 0.68], "correction_for_the_hole's_images_already_included_eV": 2.07}}], "agreement_of_the_functionals": {"shifts_whose_sign_they_agree_on": 2, "shifts_whose_sign_they_disagree_on": 0, "their_mean_span": "0.09 eV, or 10% of the shifts' mean size"}, "clean_face's_top_atoms'_binding_energies_in_r²SCAN_eV": ["Ga bonded to 3 As, 0.7 Å deep: 1122.11"], "structure": {"about": "In Å, with z along the outward normal. The atoms with lines are numbered, and the rest of the species and the slab's nearest atoms follow.", "cell_ang": [[11.98, 0.0, 0.0], [0.0, 11.295, 0.0], [0.0, 0.0, 21.0]], "atoms": ["S1 0.00 0.00 0.00", "Ga2 0.00 1.48 -2.03", "H 0.97 -0.87 -0.43", "H -0.98 -0.86 -0.41", "As 0.00 -0.16 -3.83", "As -2.00 2.83 -1.57", "As 1.99 2.83 -1.57", "As 2.00 -2.84 -1.62", "As -2.01 -2.84 -1.62", "Ga 1.98 -1.60 -3.77", "Ga -1.98 -1.60 -3.77"]}, "run_times": ["the ground state of a slab in VASP, in PBEsol and then r²SCAN, with its answer to a field (63 atoms): 725 s on 16 vCPUs (AMD EPYC).", "the ground state of a slab in VASP, in PBEsol and then r²SCAN and then HSE06 (63 atoms): 1,161 s on 16 vCPUs (AMD EPYC).", "a core hole of a slab in VASP, in PBEsol and then r²SCAN, 2 runs (63 atoms): 367 to 416 s each on 16 vCPUs (AMD EPYC).", "a core hole of a slab in VASP, in PBEsol and then r²SCAN and then HSE06, 2 runs (63 atoms): 681 to 811 s each on 16 vCPUs (AMD EPYC, Intel Xeon)."]}